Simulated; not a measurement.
{"formula": "Cs2B12I12", "space_group": "R-3", "property": "refractive index and optical absorption", "method": {"name": "r²SCAN+rVV10 by independent particles, moved to HSE06's gap, without excitons, local fields, phonons or spin–orbit coupling", "program": "dft", "known_error": "In our tests on 54 crystals with direct gaps over 1.2 eV, it missed the refractive index measured below the gap by 3% on average, while Abbe numbers were about a quarter too high, and absorption near the edge was often only half the measured."}, "notes": ["If p, d or f levels of I form a band edge, spin–orbit coupling mixes them, which can brighten a weak or forbidden transition, though not one that parity forbids, and can shrink the spread between polarisations.", "The onsets share the error of HSE06's gap. In our tests on 150 semiconductors to which it gave 1 to 4 eV, HSE06 missed the measured gap by 0.3 eV on average, and was up to about 1 eV too narrow in ionic ones.", "Coordinates of k are in the reciprocal axes of the conventional cell.", "The remaining notes are on the crystal's structure and ground state.", "The gap in r²SCAN+rVV10 is typically 20 to 30% too narrow, by our tests.", "With spin–orbit coupling a gap in r²SCAN+rVV10 is usually too narrow, so it needn't be nearer the real one than the gap without."], "caution": "Some of these results are doubtful; see the notes after them.", "values": {"refractive_index_at_long_wavelengths": 1.97, "electronic_permittivity": 3.87, "refractive_index_at_589_nm": 2.02, "refractive_index_at_589_nm_by_polarisation": {"across c": 2.02, "along c": 2.01}, "birefringence_at_long_wavelengths": 0.007, "birefringence_at_589_nm": 0.01, "abbe_number": 24, "onset_of_direct_absorption_at_1_per_μm_eV": 3.32, "onset_above_band_gap_eV": 0.66, "onset_of_direct_absorption_at_10_per_μm_eV": 5.54, "direct_absorption_at_589_nm_per_μm": 0, "efficiency_of_an_ideal_solar_cell_0.5_μm_thick_by_direct_absorption_percent": 2.2}, "structure": {"cell": {"a": 10.412, "c": 49.985}, "sites": [["Cs", "6c", 0, 0, 0.1263], ["Cs", "6c", 0, 0, 0.2879], ["B", "18f", 0.0233, 0.1088, 0.527], ["B", "18f", 0.0385, 0.1755, 0.4935], ["B", "18f", 0.0348, 0.9229, 0.9731], ["B", "18f", 0.0562, 0.8748, 0.0064], ["I", "18f", 0.0224, 0.7546, 0.1831], ["I", "18f", 0.0488, 0.2458, 0.5616], ["I", "18f", 0.0472, 0.2557, 0.6509], ["I", "18f", 0.0765, 0.8236, 0.9384]], "relaxed_in": "r²SCAN+rVV10", "starting_structure": "a calculated one from the Materials Project"}, "ground_state": {"method": "r²SCAN+rVV10", "program": "dft", "energy_above_hull_meV_per_atom": 0, "magnetic_order": "none"}, "notes_on_the_results": {"notes": ["Every transition is moved up by 0.67 eV, which makes the least direct gap 2.85 eV, as in HSE06. The band gap in HSE06 is 2.67 eV, and without phonons nothing is absorbed between the two.", "The transition across r²SCAN+rVV10's least direct gap, at a point near k = (0.08, 0.03, 0), is forbidden or nearly so: its Kane energy 2|p|²/m is under 0.01 eV. The first transition at that point whose mean Kane energy is 1 eV or more lies 2.84 eV higher.", "Direct absorption that is under 1 per μm, but can still matter in a thick piece, begins at the least direct gap of 2.85 eV.", "Some polarisation reaches 1 per μm at 3.31 eV, and at 3.71 eV all of them do, a spread of 0.40 eV. By axis, it is first reached at 3.31 eV across c and 3.71 eV along c. In between, the strongest absorption falls back to 1.5 per μm, at 3.58 eV.", "Up to 10 eV, the mean ε₂, smoothed by 0.1 eV, has 5 peaks, of which the lowest in energy and the most prominent are 6.0 at 6.3 eV, 7.5 at 7.6 eV, 6.7 at 8.6 eV and 6.6 at 9.5 eV.", "Sunlight (AM1.5G) offers 4.3 mA/cm² above the band gap of 2.67 eV, of which a film 500 nm thick on a mirror, with no reflection at its front, absorbs 1.0 by direct transitions. With only the radiative loss of a perfect absorber with that gap, a film's efficiency would be 2.2%.", "Spin–orbit coupling, which is left out, narrows the least direct gap by 0.19 eV, and may move the onsets by as much. The Abbe number would be lower, with the edge so near to blue light.", "The remaining notes are on the crystal's structure and ground state.", "The ground state's band edges weren't searched for again with spin–orbit coupling, so its gap with that may be too wide."]}, "run_times": {"this_property": ["HSE06 single point with band energies (52 atoms, 4 k-points, bands at 3 k-points): 2.4 min on 32 vCPUs (Intel Xeon).", "r²SCAN+rVV10 single point with independent-particle optics (52 atoms, 16 k-points, 530 bands, k·p interpolation between the k-points): 49 s on 16 vCPUs (AMD EPYC).", "r²SCAN+rVV10 single point with independent-particle optics (52 atoms, 16 k-points, 1 k-point for the optics, 97 empty bands): 54 s on 16 vCPUs (AMD EPYC).", "Together these used 1.7 vCPU-hours."]}}